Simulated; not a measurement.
{"formula": "Ti2InC", "space_group": "P6_3/mmc", "property": "Seebeck coefficient against doping and temperature", "of": {"carriers": "holes"}, "method": {"name": "Boltzmann equation at a constant relaxation time, on r²SCAN's bands with spin–orbit coupling", "program": "The DFT code and BoltzTraP2 26.3.1", "known_error": "In our tests on six undoped semimetals at 300 K, it had the wrong sign in four, and missed the measured coefficients by 9 to 177 μV/K. In later tests with the DFT code on ScAs and WSi₂, whose bands overlap by over 1 eV, it had the right signs, and missed their small coefficients by up to 7 μV/K. Our only test on a doped crystal whose bands overlap by over 0.1 eV in r²SCAN was Cu₃SbSe₄, which is really a semiconductor, and there it missed measured coefficients by up to 340 μV/K. Our checks add no k-points between the lines that a note describes, so a value can occasionally be off by several times what they show, above all where many bands cross near an edge, as in a supercell."}, "notes": ["Each mass is that of one parabolic band with as many holes and the same conductivity or Seebeck coefficient. Those are of the holes alone, and count the undoped crystal's own among them.", "The values without an axis are for grains of all orientations side by side.", "While one sign of carrier conducts, the coefficient depends on how the relaxation time changes with energy, and not on its length. The second set of values has scattering in proportion to the density of states, which in doped crystals missed measurements by more, nearly always falling short, and sometimes had the wrong sign. Among undoped semimetals it had the measured sign in CoSi, NbP, NbAs, TaAs and ScAs, but on r²SCAN's bands not in Fe₂VAl.", "Doping only moves the Fermi level in the static crystal's bands, which is crude at 10²¹ per cm³. Phonon drag and polarons are left out, and whether the crystal can be so doped or so heated isn't calculated."], "caution": "Some of these results are doubtful; see the notes after them.", "values": {"net_doping_per_cm3": [1e+18, 1e+19, 1e+20, 1e+21], "seebeck_coefficient_microvolt_per_K": {"300 K": [7, 7, 7, 7], "600 K": [13, 13, 13, 13], "900 K": [19, 19, 19, 20]}, "seebeck_coefficient_with_scattering_by_density_of_states_microvolt_per_K": {"300 K": [4, 4, 4, 1], "600 K": [7, 7, 6, 3], "900 K": [10, 10, 9, 6]}, "seebeck_coefficient_by_axis_microvolt_per_K": {"a": {"300 K": [8, 8, 8, 8], "600 K": [16, 16, 16, 16], "900 K": [23, 23, 23, 24]}, "c": {"300 K": [-6, -6, -6, -7], "600 K": [-15, -15, -15, -13], "900 K": [-23, -23, -22, -18]}}, "conductivity_over_relaxation_time_1e18_per_ohm_m_s": {"300 K": [270, 270, 270, 280], "600 K": [270, 270, 270, 280], "900 K": [270, 270, 270, 280]}, "conductivity_over_relaxation_time_by_axis_1e18_per_ohm_m_s": {"a": {"300 K": [370, 370, 370, 390], "600 K": [370, 370, 370, 390], "900 K": [370, 370, 370, 390]}, "c": {"300 K": [67, 67, 67, 65], "600 K": [68, 68, 68, 65], "900 K": [70, 70, 70, 67]}}, "undoped_seebeck_coefficient_microvolt_per_K": {"300 K": 7, "600 K": 13, "900 K": 19}, "undoped_seebeck_coefficient_with_scattering_by_density_of_states_microvolt_per_K": {"300 K": 4, "600 K": 7, "900 K": 10}, "undoped_seebeck_coefficient_by_axis_microvolt_per_K": {"a": {"300 K": 8, "600 K": 16, "900 K": 23}, "c": {"300 K": -6, "600 K": -15, "900 K": -23}}, "undoped_conductivity_over_relaxation_time_1e18_per_ohm_m_s": {"300 K": 270, "600 K": 270, "900 K": 270}, "undoped_conductivity_over_relaxation_time_by_axis_1e18_per_ohm_m_s": {"a": {"300 K": 370, "600 K": 370, "900 K": 370}, "c": {"300 K": 67, "600 K": 68, "900 K": 70}}, "undoped_carriers_of_each_sign_per_cm3": {"300 K": 9.9e+21, "600 K": 9.9e+21, "900 K": 9.9e+21}, "fermi_level_below_the_valence_band_top_eV": {"300 K": [0.76, 0.76, 0.77, 0.82], "600 K": [0.76, 0.76, 0.77, 0.81], "900 K": [0.76, 0.76, 0.77, 0.81]}, "conductivity_mass_in_electron_masses": {"300 K": [2.0, 2.0, 2.0, 1.9], "600 K": [2.0, 2.0, 2.0, 1.9], "900 K": [2.0, 2.0, 2.0, 1.9]}, "seebeck_mass_in_electron_masses": {"300 K": [1.8, 1.8, 1.8, 1.8], "600 K": [1.7, 1.7, 1.7, 1.8], "900 K": [1.7, 1.7, 1.7, 1.7]}, "highest_power_factor_over_relaxation_time_1e10_W_per_m_K2_s": {"300 K": 1.3, "600 K": 5.1, "900 K": 12}, "doping_at_that_power_factor_per_cm3": {"300 K": 6e+20, "600 K": 1e+21, "900 K": 1e+21}, "seebeck_coefficient_at_that_power_factor_microvolt_per_K": {"300 K": 7, "600 K": 13, "900 K": 20}, "overlap_of_these_bands_eV": 1.87}, "structure": {"cell": {"a": 3.132, "c": 14.138}, "sites": [["Ti", "4f", "1/3", "2/3", 0.5785], ["In", "2c", "1/3", "2/3", 0.25], ["C", "2a", 0, 0, 0]], "relaxed_in": "r²SCAN", "starting_structure": "a calculated one from the Materials Project"}, "ground_state": {"method": "r²SCAN", "program": "dft", "energy_above_hull_meV_per_atom": 0, "magnetic_order": "none"}, "notes_on_the_results": {"notes": ["The undoped crystal's own electrons and holes change the coefficient by 10 μV/K or more up to 10²¹ per cm³ at 300 K, up to 10²¹ at 600 K and up to 10²¹ at 900 K, and the second set's often at heavier doping and lower temperature too. Those values hang on the overlap, and on giving electrons and holes the same relaxation time. r²SCAN can close a real gap. HSE06 gives these bands no gap.", "The bands have an overlap of 1.87 eV, against an overlap of 1.84 eV without spin–orbit coupling. A narrow gap or an overlap can change much with the method, and these results with it.", "The sums count the calculated bands' states within 1.2 eV of the band edges, with BoltzTraP2's limit on the Fermi function's argument (fd._FD_XMAX) set to 60. For the second set, our script finds the mean squared velocity at each energy in bins of 0.005 meV, on up to eight randomly shifted k-meshes.", "BoltzTraP2 interpolated the bands from 2,115 k-points that symmetry leaves distinct, and misses further points in and around the overlap by about 3 meV. The crystal's lattice planes lie up to 14.1 Å apart, so each k-point near a band edge was put on a line of 12 across the zone, at right angles to those planes. As a check, the sums were repeated with lines of half as many, and with a Fourier series that is smoother from one line to the next, and on a coarser mesh of the interpolated bands, each time with other random shifts. That changes the given tables of Seebeck coefficients and conductivities by 3% or less, with a coefficient's size taken as at least 86 μV/K and at most 500.", "If the real crystal has a gap, even HSE06 may leave it too narrow or closed, since the structure was relaxed without one, which can move the bonds that set it.", "The undoped values hang on the overlap, and the coefficient above all on the assumption that electrons and holes have the same relaxation time.", "The highest power factor is sought among the dopings of 10¹⁷ to 10²¹ per cm³ that give the coefficient the carriers' own sign, and leave the Fermi level within 0.5 eV of the overlap. At 600 and 900 K it is still rising at one of those limits. At 300, 600 and 900 K its coefficient is under 100 μV/K in size, so the carriers' own conduction of heat would leave a poor thermoelectric."]}, "run_times": {"this_property": ["r²SCAN+SOC single point with band energies, 4 runs (8 atoms, 507 k-points): from 13 s (bands at 38 k-points) to 37 s (bands at 247 k-points) on 16 vCPUs, summing to 95 s.", "r²SCAN+SOC single point with band energies, 6 runs (8 atoms, 507 k-points): from 70 s to 3.1 min (both of those: bands at 229 k-points) on 4 vCPUs (Intel Xeon), summing to 14 min.", "BoltzTraP2, band interpolation and Boltzmann transport, 4 runs (8 atoms, 12 bands): from 2.0 min to 4.8 min (both of those: 2,115 irreducible k-points) on 4 vCPUs (AMD EPYC), summing to 13 min.", "Together these used 2.2 vCPU-hours."]}}